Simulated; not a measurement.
{"formula": "NaCdPO4", "space_group": "Pnma", "property": "lattice thermal conductivity", "of": {"temperature_K": 300}, "method": {"name": "the phonons' Boltzmann equation with three-phonon, four-phonon and isotope scattering, and wave-like tunnelling between branches, on forces from r²SCAN", "program": "The DFT code, phono3py 4.13 and FourPhonon 1.3, with our own scripts for the force constants", "known_error": "In our test of r²SCAN near 300 K on 44 crystals that are bonded in three dimensions, it lay typically 13% above single crystals' measured values and 50% above polycrystals', and one in ten was off by a factor of 2."}, "notes": ["The conductivity is a mean over directions, for the perfect lattice as it is at 0 K, whether or not that survives to this temperature.", "The force constants were fitted to the forces in 50 randomly displaced supercells, with Born charges found by perturbation theory with r²SCAN.", "The strongest bonds set the cubic forces' share, which says little of a loosely held atom.", "The carriers' medians are weighted by the heat that each mode carries, and that of the free path needn't be the product of the other two. These medians follow whichever modes still carry the heat, so more scattering can raise them.", "Branches are counted from the lowest at each wavevector.", "The phonons' mesh has 189 wavevectors, and a listed mode's share of the heat is that of all its equivalent wavevectors together. The modes nearest Γ also stand for the longer waves that the mesh misses, so their shares, and those of the lowest frequencies, depend on the mesh.", "Tunnelling between branches is in the conductivity, and is left out of the shares of the heat and of the medians.", "An element's sites are numbered in the order in which the structure lists them.", "Wavevectors q are in the reciprocal axes of the conventional cell.", "The remaining notes are on the crystal's structure and ground state.", "The gap in r²SCAN is typically 20 to 30% too narrow, by our tests."], "structure": {"cell": {"a": 10.86, "b": 6.512, "c": 5.042}, "sites": [["Na", "4a", 0, 0, 0], ["Cd", "4c", 0.2149, 0.25, 0.4825], ["P", "4c", 0.3975, 0.25, 0.9302], ["O", "4c", 0.0306, 0.25, 0.677], ["O", "4c", 0.3946, 0.25, 0.234], ["O", "8d", 0.1698, 0.5615, 0.3065]], "relaxed_in": "r²SCAN", "starting_structure": "a calculated one from the Materials Project"}, "values": {"conductivity_W_per_m_K": 2.7, "conductivity_by_axis_W_per_m_K": {"a": 2.2, "b": 3.3, "c": 2.7}, "isotopically_pure_conductivity_W_per_m_K": 2.8, "conductivity_in_100_nm_grains_W_per_m_K": 2.1, "conductivity_by_axis_within_one_100_nm_grain_W_per_m_K": {"a": 1.6, "b": 2.6, "c": 2.1}, "frequency_below_which_heat_is_carried_in_100_nm_grains_cm-1": {"50%": 64, "90%": 177}, "percent_of_heat_by_the_lowest_three_branches_in_100_nm_grains": 59, "lattice_thermal_diffusivity_mm2_per_s": 1.2, "isochoric_heat_capacity_MJ_per_m3_K": 2.33, "heat_carriers": {"median_free_path_nm": 20, "median_speed_km_per_s": 2.5, "median_lifetime_ps": 6.6, "percent_of_heat_capacity_that_carries_half_the_heat": 0.79}, "frequency_below_which_heat_is_carried_cm-1": {"50%": 51, "90%": 147}, "percent_of_heat_by_frequency_cm-1": {"0 to 25": 7, "25 to 50": 39, "50 to 75": 25, "75 to 100": 11, "100 to 125": 5, "125 to 150": 3, "150 to 175": 2, "175 to 200": 1, "200 to 225": 1, "225 to 250": 1, "over 250": 4}, "percent_of_heat_by_branch": {"1": 31, "2": 19, "3": 18, "4": 4, "5": 5, "6": 2, "7 to 84": 21}, "modes_that_carry_the_most_heat": [{"branch": 3, "at": "q = (0, 1/7, 0)", "equivalent_wavevectors": 2, "frequency_cm-1": 42, "speed_km_per_s": 5.5, "lifetime_ps": 22, "percent_of_heat": 5.3}, {"branch": 1, "at": "q = (1/3, 0, 1/9)", "equivalent_wavevectors": 4, "frequency_cm-1": 34, "speed_km_per_s": 2.6, "lifetime_ps": 34, "percent_of_heat": 4.3}, {"branch": 3, "at": "q = (0, 0, 1/9)", "equivalent_wavevectors": 2, "frequency_cm-1": 41, "speed_km_per_s": 5.3, "lifetime_ps": 19, "percent_of_heat": 4.2}, {"branch": 1, "at": "q = (0, 1/7, 1/9)", "equivalent_wavevectors": 4, "frequency_cm-1": 31, "speed_km_per_s": 2.9, "lifetime_ps": 33, "percent_of_heat": 4.0}, {"branch": 1, "at": "q = (0, 1/7, 0)", "equivalent_wavevectors": 2, "frequency_cm-1": 22, "speed_km_per_s": 2.9, "lifetime_ps": 50, "percent_of_heat": 3.3}, {"branch": 2, "at": "q = (1/3, 1/7, 1/9)", "equivalent_wavevectors": 8, "frequency_cm-1": 43, "speed_km_per_s": 2.7, "lifetime_ps": 12, "percent_of_heat": 2.6}, {"branch": 1, "at": "q = (1/3, 1/7, 0)", "equivalent_wavevectors": 4, "frequency_cm-1": 32, "speed_km_per_s": 2.5, "lifetime_ps": 22, "percent_of_heat": 2.5}, {"branch": 1, "at": "q = (1/3, 1/7, 1/9)", "equivalent_wavevectors": 8, "frequency_cm-1": 38, "speed_km_per_s": 2.5, "lifetime_ps": 12, "percent_of_heat": 2.4}], "heat_capacity_weighted_anharmonic_linewidth_percent_of_frequency": 3.4, "cubic_forces_at_classical_thermal_displacements_percent_of_harmonic": 14, "four_phonon_percent_of_heat_carrying_phonons_scattering": 8, "tunnelling_percent_of_conductivity": 13}, "ground_state": {"method": "r²SCAN", "program": "dft", "energy_above_hull_meV_per_atom": 0, "magnetic_order": "none"}, "notes_on_the_results": {"notes": ["The conductivity would be 8% higher without four-phonon scattering, and unchanged in the relaxation-time approximation.", "Our own correction for the longest sound waves, which phono3py's mesh samples poorly, gives 15% of the conductivity.", "The grains' walls are taken to scatter every phonon. The conductivity in grains includes 0.35 W/(m K) of tunnelling, which was calculated again with the walls' scattering added to the modes' widths. The values by axis within one grain include tunnelling.", "Tunnelling isn't calculated again for the mean values without four-phonon scattering and with one isotope of each element, but is held at 0.35 W/(m K).", "By the fitted force constants, the lowest optical mode at Γ is 68 cm⁻¹, moving the atoms mostly along b, with 37% of its kinetic energy on Cd, 32% on Na and 21% on O (11% on O1); and the lowest mode of the waves that double the cell, at q = (1/2, 0, 0), is 42 cm⁻¹, moving the atoms mostly along b, with 53% of its kinetic energy on Cd, 25% on O (13% on O3), 12% on P and 10% on Na. A mode can be low because its atoms are heavy, so these shares needn't show which atom is held most loosely.", "A separate calculation of its harmonic spectrum, by frozen waves, found no imaginary mode at its own wavevectors."]}, "run_times": {"this_property": ["Drawing of randomly displaced supercells: 2 s on 4 vCPUs (Intel Xeon).", "r²SCAN single point, 48 runs: from 9 s (140 atoms, 1 k-point) to 37 s (140 atoms, 6 k-points) on 16 vCPUs, summing to 13 min.", "r²SCAN single point, 6 runs: from 16 s (84 atoms, 2 k-points) to 20 s (112 atoms, 1 k-point) on 4 vCPUs (AMD EPYC), summing to 1.8 min.", "r²SCAN DFPT permittivity and Born charges with their ground state (28 atoms, 36 k-points, further k-points of its own for the field's response): 31 s on 16 vCPUs (AMD EPYC).", "phono3py and FourPhonon, phonon Boltzmann transport with three-phonon scattering and randomly sampled four-phonon processes, after a fit of force constants to given forces (28 atoms, 189 three-phonon q-points): 5.2 min on 16 vCPUs (AMD EPYC).", "Together these used 5.0 vCPU-hours."]}}